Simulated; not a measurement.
{"formula": "Mn3(PO4)2", "space_group": "P-1", "property": "magnetic ordering temperature, exchange couplings and magnons", "method": {"name": "r²SCAN+U (U = 1.7 eV on Mn) fit to collinear orders' energies, with a classical Monte Carlo", "program": "The DFT code and UppASD 6.0.2", "known_error": "On oxides and fluorides with a U it was mostly too low, and came within a quarter of the measured ordering temperature for 7 of 9 in our first test but only 1 of 11 in a second, where it gave 0.1 to 2 times the measured one, and it was far too high for a ferromagnetic iodide."}, "notes": ["These values belong to the calculated collinear order, which may well not be the real one, and another order would have others.", "The couplings are from the energies of collinear orders, with the relaxed crystal held. 47 runs were made, in cells of up to 26 atoms. The k-meshes have 32 to 60 points.", "The model leaves out anisotropy, which can hold a collinear order against a small gain.", "The Curie–Weiss temperature is much rougher than an ordering temperature, and can have the wrong sign where couplings compete.", "A coupling's neighbours are the number of such pairs that an atom of its first site has, on average.", "With the same couplings, quantum spins S would have mean-field and Curie–Weiss temperatures (S + 1)/S times as large as these classical ones.", "With a U the couplings and magnons may still be too strong. Classical spins order too low, which can hide that in the temperature.", "An element's sites are numbered as they come in the structure.", "The remaining notes are on the crystal's structure and ground state.", "In our tests on oxides of divalent Mn or Ni, the gap in r²SCAN with a U was mostly too narrow, by up to 1.8 eV.", "r²SCAN+U can choose the wrong magnetic order, or give one to a crystal that really has none."], "caution": "Some of these results are doubtful; see the notes after them.", "structure": {"cell": {"a": 5.089, "b": 5.285, "c": 6.606, "alpha": 74.77, "beta": 86.2, "gamma": 66.81}, "sites": [["Mn", "1a", 0, 0, 0], ["Mn", "2i", 0.2877, 0.248, 0.3094], ["P", "2i", 0.3573, 0.3681, 0.7809], ["O", "2i", 0.1517, 0.6767, 0.6917], ["O", "2i", 0.2477, 0.2356, 0.9889], ["O", "2i", 0.3416, 0.6393, 0.1813], ["O", "2i", 0.3821, 0.179, 0.6312]], "relaxed_in": "r²SCAN+U (U = 1.7 eV on Mn)", "starting_structure": "a calculated one from the Open Quantum Materials Database"}, "values": {"neel_temperature_K": null, "mean_field_temperature_K": null, "curie_weiss_temperature_K": -53, "model_keeps_the_order": false, "magnon_bandwidth_meV": null, "mean_spins_with_what_they_induce_μB": {"Mn1": 5.0, "Mn2": 5.0}, "chief_couplings": [{"pair": "Mn2–Mn2", "distance_Å": 3.27, "neighbours": 1, "spins": "opposed", "J_meV": 0.73}, {"pair": "Mn2–Mn2", "distance_Å": 4.29, "neighbours": 1, "spins": "opposed", "J_meV": -0.08}, {"pair": "Mn2–Mn2", "distance_Å": 4.7, "neighbours": 1, "spins": "parallel", "J_meV": -0.13}, {"pair": "Mn2–Mn2", "distance_Å": 4.84, "neighbours": 1, "spins": "opposed", "J_meV": 0.03}, {"pair": "Mn2–Mn2", "distance_Å": 5.09, "neighbours": 2, "spins": "parallel", "J_meV": -0.82}, {"pair": "Mn2–Mn2", "distance_Å": 5.11, "neighbours": 1, "spins": "parallel", "J_meV": -0.03}, {"pair": "Mn2–Mn2", "distance_Å": 5.19, "neighbours": 1, "spins": "opposed", "J_meV": -0.72}, {"pair": "Mn2–Mn2", "distance_Å": 5.29, "neighbours": 2, "spins": "parallel", "J_meV": -0.06}, {"pair": "Mn2–Mn2", "distance_Å": 5.32, "neighbours": 1, "spins": "parallel", "J_meV": -0.32}, {"pair": "Mn2–Mn2", "distance_Å": 5.71, "neighbours": 2, "spins": "parallel", "J_meV": -0.06}, {"pair": "Mn2–Mn2", "distance_Å": 6.61, "neighbours": 2, "spins": "opposed", "J_meV": -0.35}, {"pair": "Mn2–Mn2", "distance_Å": 6.74, "neighbours": 1, "spins": "parallel", "J_meV": -0.01}, {"pair": "Mn1–Mn2", "distance_Å": 3.37, "neighbours": 2, "spins": "opposed", "J_meV": -4.55}, {"pair": "Mn1–Mn2", "distance_Å": 3.7, "neighbours": 2, "spins": "opposed", "J_meV": -2.84}, {"pair": "Mn1–Mn2", "distance_Å": 3.97, "neighbours": 2, "spins": "opposed", "J_meV": -0.26}, {"pair": "Mn1–Mn2", "distance_Å": 4.71, "neighbours": 2, "spins": "parallel", "J_meV": -0.12}, {"pair": "Mn1–Mn2", "distance_Å": 5.57, "neighbours": 2, "spins": "parallel", "J_meV": -0.02}, {"pair": "Mn1–Mn2", "distance_Å": 6.26, "neighbours": 2, "spins": "opposed", "J_meV": -0.89}, {"pair": "Mn1–Mn2", "distance_Å": 6.54, "neighbours": 2, "spins": "parallel", "J_meV": 0.01}, {"pair": "Mn1–Mn2", "distance_Å": 6.71, "neighbours": 2, "spins": "parallel", "J_meV": -0.01}, {"pair": "Mn1–Mn1", "distance_Å": 5.29, "neighbours": 2, "spins": "parallel", "J_meV": 0.01}, {"pair": "Mn1–Mn1", "distance_Å": 5.71, "neighbours": 2, "spins": "parallel", "J_meV": 0.02}]}, "ground_state": {"method": "r²SCAN+U", "program": "dft", "energy_above_hull_meV_per_atom": 17, "magnetic_order": "antiferromagnetic", "kind_of_order_is_decided_in_this_method": false}, "notes_on_the_results": {"notes": ["They are fitted to E = −Σ J e·e over pairs of unit vectors, so a positive J favours parallel spins. There are 26 couplings, out to 7.3 Å, which take in those of longer bonds. Of the couplings, 4 are too small to tell from none, and taken as none. The fit has no separate term for 4 bonds within that reach, the shortest at 6.32 Å, so their couplings are either missing or taken in by others. The fit misses the energies by 0.00 meV per spin, where those energies span 12 meV per spin.", "All of one atom's couplings add up to: Mn1 +16.8, Mn2 +6.76 meV. In such a sum each counts as positive where it favours this order. In the model, parallel spins lie 12 meV per spin above this order, with the structure held.", "Cooled in UppASD, the model ends in a spiral or canted state, 0.18 meV per spin below this order. That gain is 3.4% of the cooled state's energy. In that state the Mn2–Mn2 pairs at 3.27 Å that are opposed in this order have a mean cosine of +0.50, and the Mn2–Mn2 pairs at 5.09 Å that are parallel in this order have a mean cosine of 0.00.", "In a classical Monte Carlo (UppASD) the cooled state orders at 13 K, against 43 K in mean field. Since that state isn't the collinear order that was calculated, neither of its temperatures is given as a value.", "The remaining notes are on the crystal's structure and ground state.", "The crystal lies 17 meV per atom above another structure of this formula, a measured one (COD 1535059) in space group P2_1/c.", "The magnetic order is undecided, since the lowest states are too close to rank with confidence.", "The gap depends on the order: in r²SCAN+U and on the same k-points, another state, with a net moment of 5.0 μB per formula unit, has a gap that is 0.44 eV narrower."]}, "run_times": {"this_property": ["r²SCAN+U single point, 44 runs (26 atoms, spin-polarised): from 9 s (32 k-points) to 30 s (36 k-points) on 16 vCPUs, summing to 12 min.", "r²SCAN+U single point, 3 runs (13 atoms, 60 k-points, spin-polarised): 13 to 45 s each on 4 vCPUs, summing to 85 s.", "UppASD, classical Heisenberg Monte Carlo temperature scan with the model's ground state (6 spins and 68 couplings per cell, supercells of some thousands of spins): 78 s on 16 vCPUs (AMD EPYC).", "Together these used 3.6 vCPU-hours."]}}